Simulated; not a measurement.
{"formula": "CaBiCrO5", "space_group": "P2_1/c", "property": "electric field gradients and quadrupole couplings", "method": {"name": "r²SCAN+U (U = 1 eV on Cr)", "program": "dft", "known_error": "In our tests on 74 crystals, none a known magnet or with a U, 83 quadrupole couplings lay typically 10% from the measured ones, but small ones can be far off, and in four salts with nearly degenerate d orbitals Fe's Mössbauer splittings were mostly 1.6 to 3 times too large."}, "notes": ["The gradients are for atoms at rest. Vzz is the tensor's principal value of largest size. A coupling is the size of eQVzz/h, for the isotope's tabulated quadrupole moment Q (Stone, IAEA, INDC(NDS)-0833, 2021, and for Bi arXiv:2503.19488). A site's number counts its element's sites in the structure's order. The gradients are calculated with harder PAW data than usual, which can change the gradients at elements other than Bi by about a tenth.", "Spin–orbit coupling is left out, which can move the gradients at and beside Bi. In our tests it moved some heavy elements' by next to nothing, and Bi's in Bi₂Se₃ by over half.", "The gradients are those of the magnetic state, whose order, uneven filling of the orbitals or slight distortion can give a site a gradient or an asymmetry that the structure's symmetry forbids. Where it makes a site's atoms differ, the largest is given. An NQR line leaves out the hyperfine field of that order, which would split it.", "The remaining notes are on the crystal's structure and ground state.", "r²SCAN+U can choose the wrong magnetic order, or give one to a crystal that really has none."], "caution": "Some of these results are doubtful; see the notes after them.", "structure": {"cell": {"a": 5.691, "b": 11.777, "c": 8.041, "beta": 109.51}, "sites": [["Ca", "4e", 0.0473, 0.092, 0.1887], ["Bi", "4e", 0.4606, 0.093, 0.8289], ["Cr", "4e", 0.3286, 0.6448, 0.0226], ["O", "4e", 0.1931, 0.7254, 0.5064], ["O", "4e", 0.2547, 0.5588, 0.1722], ["O", "4e", 0.2492, 0.5757, 0.8262], ["O", "4e", 0.273, 0.0229, 0.0134], ["O", "4e", 0.3676, 0.178, 0.4074]], "relaxed_in": "r²SCAN+U (U = 1 eV on Cr)", "starting_structure": "a calculated one from the Alexandria database"}, "values": {"sites": {"Ca": {"Vzz_1e21_V_per_m2": -2.18, "asymmetry": 0.5, "isotope": "43Ca", "quadrupole_coupling_size_MHz": 2.15, "highest_NQR_line_MHz": 0.45}, "Bi": {"Vzz_1e21_V_per_m2": -63.5, "asymmetry": 0.31, "Vzz_axis": "at 15° to its shortest bond (to O)", "isotope": "209Bi", "quadrupole_coupling_size_MHz": 648, "highest_NQR_line_MHz": 107}, "Cr": {"Vzz_1e21_V_per_m2": 7.33, "asymmetry": 0.65, "isotope": "53Cr", "quadrupole_coupling_size_MHz": 26.6, "highest_NQR_line_MHz": 14.2}, "O1": {"Vzz_1e21_V_per_m2": -5.05, "asymmetry": 0.44, "isotope": "17O", "quadrupole_coupling_size_MHz": 3.12, "highest_NQR_line_MHz": 0.904}, "O2": {"Vzz_1e21_V_per_m2": 5.17, "asymmetry": 0.13, "isotope": "17O", "quadrupole_coupling_size_MHz": 3.2, "highest_NQR_line_MHz": 0.956}, "O3": {"Vzz_1e21_V_per_m2": -3.87, "asymmetry": 0.9, "isotope": "17O", "quadrupole_coupling_size_MHz": 2.4, "highest_NQR_line_MHz": 0.644}, "O4": {"Vzz_1e21_V_per_m2": 6.24, "asymmetry": 0.59, "isotope": "17O", "quadrupole_coupling_size_MHz": 3.86, "highest_NQR_line_MHz": 1.09}, "O5": {"Vzz_1e21_V_per_m2": -4.42, "asymmetry": 0.56, "isotope": "17O", "quadrupole_coupling_size_MHz": 2.74, "highest_NQR_line_MHz": 0.779}}}, "ground_state": {"method": "r²SCAN+U", "program": "dft", "energy_above_hull_meV_per_atom": 52, "magnetic_order": "ferromagnetic", "kind_of_order_is_decided_in_this_method": false}, "notes_on_the_results": {"notes": ["By Löwdin's projections, Bi's p orbital along the axis of Vzz holds 0.66 electrons, and the two across it 0.49 each on average. These counts move charge from anions to cations, so they compare only between sites with like neighbours, and to about 0.03 electron. In our tests an imbalance of under 0.2 electron followed the gradient poorly.", "Where the asymmetry is near 1, Vzz's sign and axis say little.", "The remaining notes are on the crystal's structure and ground state.", "The magnetic order is undecided, since the lowest states are too close to rank with confidence.", "The gap depends on the order: in r²SCAN+U and on the same k-points, another state, with opposed spins and no net moment, has a gap that is 0.07 eV wider.", "The electrons with a U may settle in several states, and this is the lowest that a search found in this cell.", "The ground state's band edges weren't searched for again with spin–orbit coupling, so its gap with that may be too wide.", "In our tests on oxides of tetravalent or pentavalent Cr, so narrow a gap in r²SCAN with a U was typically a quarter of HSE06's. So it may be several times too narrow, though the only one that we could set against measurement was too wide."]}, "run_times": {"this_property": ["r²SCAN+U single point with electric field gradients (32 atoms, 108 k-points, spin-polarised, 800 eV cutoff): 3.5 min on 16 vCPUs (AMD EPYC).", "r²SCAN+U single point (32 atoms, 108 k-points, spin-polarised): 1.7 min on 16 vCPUs (AMD EPYC).", "Together these used 83 vCPU-minutes."]}}